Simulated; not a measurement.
{"formula": "PaPtCu", "space_group": "P6_3/mmc", "property": "relaxed structure and formation energy", "method": {"name": "r²SCAN", "program": "dft", "known_error": "On compounds of Pa to Cm in our tests, with or without rVV10, it missed over 50 measured formation enthalpies by 0.07 to 0.08 eV per atom and 147 volumes by 2.2% on average. Its competing phases and elements may have used any of our builds. Put on one zero, their energies agreed within 0.13 meV per atom in nine of ten, but about one magnetic run in fifty ended in another state."}, "notes": ["A learned potential took the relaxation's first steps, and DFT finished it. No distortion of lower symmetry was looked for, except any that an order of spins or orbitals brings, so the crystal may be unstable against one.", "The values with spin–orbit coupling rest on a further run, with no atom moved. All the others leave it out. With Pa to Cm we haven't tested the coupling's effect on the formation energy against measurement, and it can differ much between functionals and between programs.", "The hull is built from a list of measured and predicted phases of these elements, in the same method. Most of those were relaxed by a learned potential and then loosely by DFT, which in a few left the potential's cell as it was.", "In our tests the cohesive energies of 22 transition metals missed by 0.4 eV per atom on average, and a compound carries its elements' errors in proportion.", "In our tests the cohesive energies of Th to Cm missed by up to 1 eV per atom.", "The states at the Fermi level are averaged over about 0.1 eV.", "Our list of phases has no other structure of this formula, so none was compared.", "Few compounds of Pa have been made, so a missing competing phase is likelier than usual.", "Protactinium has no stable isotope, so this crystal is radioactive.", "DFT can miss strong correlation in the 5f bands of protactinium, so the real states at the Fermi level may be quite different."], "values": {"formation_energy_eV_per_atom": -0.667, "energy_above_hull_meV_per_atom": 2, "cohesive_energy_eV_per_atom": 5.98, "band_gap_eV": 0.0, "states_at_fermi_level_per_eV_per_atom": 0.62, "unenhanced_sommerfeld_coefficient_mJ_per_K2_per_mol_of_atoms": 1.47, "density_g_per_cm3": 14.89, "volume_Å3_per_atom": 18.21, "magnetic_order": "none", "formation_energy_with_spin_orbit_eV_per_atom": -0.689, "band_gap_with_spin_orbit_eV": 0.0, "states_at_fermi_level_with_spin_orbit_per_eV_per_atom": 0.63, "dimensions_of_bonding": 3, "is_polar": false, "nearest_neighbours_Å": {"Pt–Cu": 2.57, "Pa–Cu": 3.02}, "neighbours": {"Pa": "6 Cu at 3.02 Å, 6 Pt at 3.02 Å and 2 Pa at 3.19 Å", "Pt": "5 Cu (3 at 2.57 and 2 at 3.19 Å) and 6 Pa at 3.02 Å", "Cu": "5 Pt (3 at 2.57 and 2 at 3.19 Å) and 6 Pa at 3.02 Å"}, "lowest_mixture_of_other_formulas": [{"formula": "PaPt", "space_group": "P2_1/c", "share_of_atoms": 0.5, "formation_energy_eV_per_atom": -0.975, "structure_is_by_analogy": true}, {"formula": "PaPtCu4", "space_group": "F-43m", "share_of_atoms": 0.5, "formation_energy_eV_per_atom": -0.363, "structure_is_from": "OQMD"}], "energy_above_that_mixture_meV_per_atom": 2}, "structure": {"cell": {"a": 4.448, "c": 6.375}, "sites": [["Pa", "2a", 0, 0, 0], ["Pt", "2c", "1/3", "2/3", 0.25], ["Cu", "2d", "1/3", "2/3", 0.75]], "relaxed_in": "r²SCAN", "before_relaxation": {"source": "a calculated one from the Open Quantum Materials Database", "space_group": "P6_3/mmc", "cell": {"a": 4.472, "c": 6.371}, "sites": [["Pa", "2a", 0, 0, 0], ["Pt", "2c", "1/3", "2/3", 0.25], ["Cu", "2d", "1/3", "2/3", 0.75]]}}, "notes_on_the_results": {"notes": ["The formation energy is relative to tetragonal Pa, fcc Pt and fcc Cu.", "No lower state came from starting with parallel or opposed spins."]}, "run_times": {"relaxation_and_ground_state": ["The learned potential PET-MAD, first guess at the structure, which DFT may not use (6 atoms): 17 s on 4 vCPUs (Intel Xeon).", "r²SCAN single point, 9 runs: from 5 s (6 atoms, 8×8×8 k-mesh, light settings) to 21 s (12 atoms, 192 k-points, spin-polarised, light settings) on 4 vCPUs (Intel Xeon), summing to 88 s.", "r²SCAN single point, 3 runs (12 atoms, spin-polarised, light settings): from 15 s (192 k-points) to 22 s (256 k-points) on 16 vCPUs (Intel Xeon), summing to 53 s.", "r²SCAN relaxation (6 atoms, 486 k-points, 4 steps): 15 s on 4 vCPUs (Intel Xeon).", "r²SCAN relaxation (6 atoms, 968 k-points, 5 steps): 9 s on 16 vCPUs (Intel Xeon).", "r²SCAN single point with band energies (6 atoms, 486 k-points, bands at 182 k-points): 17 s on 4 vCPUs (Intel Xeon).", "r²SCAN single point with density of states (6 atoms, 245 k-points, 1,960-point k-mesh for the density of states): 17 s on 4 vCPUs (Intel Xeon).", "r²SCAN+SOC single point with density of states (6 atoms, 245 k-points, 1,960-point k-mesh for the density of states): 9 s on 16 vCPUs (AMD EPYC).", "Together these used 29 vCPU-minutes."]}}